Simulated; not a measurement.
{"formula": "ZnSO4", "space_group": "Pnma", "property": "point defect", "of": {"defect": "Zn vacancy"}, "method": {"name": "HSE06 supercell at one k-point, with the atoms held where r²SCAN left them after a search in PBEsol, and corrected for its size", "program": "VASP 6.6.1, with our DFT code for the band gap and the permittivities, and pydefect 0.10.1 for the correction", "known_error": "This sort of defect wasn't checked systematically, but donors' levels deeper than 0.1 eV were 0.3 eV from measured ones on average, and anion vacancies' 0.5 eV; it binds localised holes less deeply than our study in r²SCAN, by up to 2 eV in the widest gaps."}, "notes": ["At a charge of 0 or above, the vacancy's holes can bond the anions around it in many ways. So further starting structures brought those anions together, or moved one towards the empty site. The most promising new structures, if any, were also relaxed in r²SCAN, and count where it finds them clearly lower. A still lower one isn't ruled out.", "Only the nearest neighbours are listed, so longer bonds may be left out.", "The remaining notes are on the crystal's structure and ground state.", "The gap in r²SCAN is typically 20 to 30% too narrow, by our tests."], "caution": "Some of these results are doubtful; see the notes after them.", "values": {"host_band_gap_eV": 6.23, "stable_charges": null, "transition_levels": [{"charges": "+2/0", "above_valence_band_eV": null, "below_conduction_band_eV": null}, {"charges": "0/-2", "above_valence_band_eV": 0.96, "below_conduction_band_eV": 5.28}]}, "structure": {"cell": {"a": 8.615, "b": 6.678, "c": 4.763}, "sites": [["Zn", "4a", 0, 0, 0], ["S", "4c", 0.1785, 0.25, 0.4709], ["O", "4c", 0.1261, 0.25, 0.7676], ["O", "4c", 0.353, 0.25, 0.453], ["O", "8d", 0.125, 0.0663, 0.3331]], "relaxed_in": "r²SCAN", "starting_structure": "a measured one from the Crystallography Open Database"}, "ground_state": {"method": "r²SCAN", "program": "our DFT code", "energy_above_hull_meV_per_atom": 0, "magnetic_order": "none"}, "notes_on_the_results": {"notes": ["By its imaginary polar vibration the perfect crystal would distort at 0 K, and these numbers are for the undistorted form.", "Charges from +2 to −2 were calculated, in a supercell of 96 atoms whose images lie 10.9 Å apart. There, at one mean-value k-point, away from Γ, VASP relaxed 40 defect structures with PBEsol, and then, with r²SCAN, the best at each charge that the defect held. A relaxation stops, often at its first step in the second functional, once it is predicted to gain under 4 meV more in the first or 8 meV in the second, and that gain is counted. One that runs out of steps may have up to 50 meV left. The size correction (after Kumagai and Oba) uses a static permittivity taken as 9 to 59 by axis. In our DFT code's perturbation theory with r²SCAN a polar vibration is imaginary, at 43i cm⁻¹, so the crystal has no static permittivity of its own, and that vibration is taken as real and very soft.", "VASP then ran HSE06 on four of the defect's structures and on the perfect cell, with the atoms held. Those are the states that were stable in r²SCAN or might become so, and the hybrid hasn't tested any other charge. The valence-band top is the perfect cell's highest level, moved by r²SCAN's step from its k-point to the true top, and the gap of 6.2 eV is HSE06's by our DFT code.", "As the Fermi level rises through the gap, the defect's charge seems to go from +2 to 0, then −2. (+2/0) isn't settled: at a charge of +1, its electron might trap itself in so polar a crystal, and no distortion that would trap it was calculated. Whatever that state's energy, the charges +2 and 0 cross 0.73 eV above the valence-band top and 5.50 eV below the conduction-band bottom. The charge of 0 may not be stable at all, since the state at a charge of +1 may lie lower. (0/−2) lies 0.96 eV above the valence-band top and 5.28 eV below the conduction-band bottom. It takes more than one electron at once, but there the charge −1 lies 0.00 eV higher, so near that a negative U isn't shown.", "Counting from the valence-band top, the study from r²SCAN's energies, in the same gap, has (+2/−1) unsettled at 0.47 eV; (−1/−2) at 1.93 eV. That study's energy at a charge of −1 isn't plain r²SCAN's, whose self-interaction tends to spread a carrier. The trapped hole's energy is taken from its orbital, as calculated in the same structure without that carrier. Not all of that study's levels are settled.", "At a charge of −2, its 6 nearest O (at first 1.97 to 2.28 Å away) move about 0.1 Å outwards. At a charge of 0, one O atom nearby moves 1.1 Å, and then has 1 O at 1.48 Å and 1 S at 1.66 Å, while 3 other O atoms move 0.6 to 0.7 Å. At a charge of +2, one O atom nearby moves 1.1 Å, and then has 1 O at 1.48 Å and 1 S at 1.68 Å, while 7 other O atoms move 0.6 to 1.0 Å, and 4 atoms have between them formed 2 O–O bonds of 1.48 Å.", "At a charge of 0, HSE06 leaves a force of 1.3 eV/Å, net of any in the perfect cell, on an atom, so that state might gain up to some tenths of an eV by relaxing. With self-interaction taken out, the study in r²SCAN traps a hole 1.93 eV from the valence-band top, at a charge of −1. Methods can differ by half an eV or more on such a carrier, even on one structure.", "HSE06 often makes so wide a gap too narrow, by a few tenths of an eV or, in the widest, by over 2 eV, so levels may lie further from one edge or both than is given, and one just inside the true gap may be missed.", "Another form of this crystal is 2 meV per atom lower, so this one may be unstable to a distortion that this supercell can't hold."]}, "run_times": {"this_property": ["Our DFT code, r²SCAN single point (24 atoms, 36 k-points): 9 s on 4 vCPUs (Intel Xeon 6975P-C).", "Our DFT code, HSE06 single point (24 atoms, 24 k-points): 26 s on 16 vCPUs (AMD EPYC).", "Our DFT code, r²SCAN single point with band energies (24 atoms, 90 k-points, bands at 4 k-points): 14 s on 4 vCPUs (Intel Xeon).", "Our DFT code, r²SCAN DFPT Γ-point phonons, permittivity and Born charges with their ground state (24 atoms, 36 k-points, further k-points of its own for the field's response): 46 s on 16 vCPUs (AMD EPYC).", "pydefect, finite-size charge corrections, 43 runs: 2 to 5 s each on 4 vCPUs, summing to 2.1 min.", "Its runs, timed or not, include those on the perfect crystal, and the semilocal search for the defect's structures."]}}